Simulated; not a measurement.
{"formula": "C12H10N2O5", "space_group": "P-1", "property": "refractive index and optical absorption", "method": {"name": "r²SCAN+rVV10 by independent particles, moved to HSE06's gap, without excitons, local fields, phonons or spin–orbit coupling", "program": "dft", "known_error": "In our tests on three crystals of molecules or rare-gas atoms the refractive index was 6 to 9% too high, partly because their relaxed cells are denser than the measured ones."}, "notes": ["Local fields, which are strong in a molecule or a molecular ion, would lower the index most along its bonds, and can halve the birefringence, though they hardly changed a carbonate's.", "The onsets rest on HSE06's gap, which is too narrow in such crystals, and leave out excitons, which lower a real edge and so take back much of that error, or reverse it. In our two tests, that gap lay 0.3 and 0.4 eV above the measured edge of absorption.", "Coordinates of k are in the reciprocal axes of the conventional cell.", "The remaining notes are on the crystal's structure and ground state.", "In a crystal of molecules, the gap in r²SCAN+rVV10 was typically 35 to 45% narrower than by G₀W₀ in our tests."], "values": {"refractive_index_at_long_wavelengths": 1.85, "electronic_permittivity": 3.42, "refractive_index_at_589_nm": 1.95, "refractive_index_at_589_nm_by_polarisation": {"at 25° from b": 1.58, "at 23° from a": 1.94, "at 34° from c": 2.25}, "birefringence_at_long_wavelengths": 0.511, "birefringence_at_589_nm": 0.67, "abbe_number": 9.2, "onset_of_direct_absorption_at_1_per_μm_eV": 3.3, "onset_above_band_gap_eV": 0.01, "onset_of_direct_absorption_at_10_per_μm_eV": 3.3, "direct_absorption_at_589_nm_per_μm": 0, "efficiency_of_an_ideal_solar_cell_0.5_μm_thick_by_direct_absorption_percent": 2.3}, "structure": {"cell": {"a": 6.189, "b": 6.811, "c": 13.619, "alpha": 97.66, "beta": 92.53, "gamma": 106.78}, "sites": [["C", "2i", 0.0423, 0.0429, 0.2205], ["C", "2i", 0.1142, 0.884, 0.1729], ["C", "2i", 0.1489, 0.9193, 0.82], ["C", "2i", 0.1869, 0.1994, 0.9525], ["C", "2i", 0.2294, 0.2621, 0.6052], ["C", "2i", 0.265, 0.0425, 0.9069], ["C", "2i", 0.2962, 0.3411, 0.048], ["C", "2i", 0.305, 0.6166, 0.4118], ["C", "2i", 0.3101, 0.2027, 0.5172], ["C", "2i", 0.3859, 0.5585, 0.3233], ["C", "2i", 0.3792, 0.3851, 0.6856], ["C", "2i", 0.4568, 0.7358, 0.4912], ["H", "2i", 0.0536, 0.6471, 0.058], ["H", "2i", 0.0495, 0.2177, 0.6137], ["H", "2i", 0.1359, 0.1339, 0.2883], ["H", "2i", 0.1259, 0.5663, 0.4212], ["H", "2i", 0.2084, 0.7959, 0.7836], ["H", "2i", 0.1949, 0.1111, 0.4548], ["H", "2i", 0.2596, 0.8423, 0.1997], ["H", "2i", 0.2709, 0.4698, 0.26], ["H", "2i", 0.4147, 0.0163, 0.9391], ["H", "2i", 0.4074, 0.5412, 0.8206], ["O", "2i", 0.1642, 0.7408, 0.5888], ["O", "2i", 0.2114, 0.4809, 0.0783], ["O", "2i", 0.2903, 0.4454, 0.7667], ["O", "2i", 0.4618, 0.3015, 0.0886], ["O", "2i", 0.4927, 0.1052, 0.346], ["N", "2i", 0.0001, 0.2295, 0.9112], ["N", "2i", 0.3713, 0.7935, 0.5833]], "relaxed_in": "r²SCAN+rVV10", "starting_structure": "a measured one from the Crystallography Open Database"}, "ground_state": {"method": "r²SCAN+rVV10", "program": "dft", "energy_above_hull_meV_per_atom": 320, "magnetic_order": "none"}, "notes_on_the_results": {"notes": ["Every transition is moved up by 0.77 eV, which makes the least direct gap 3.30 eV, as in HSE06. That is also its band gap, to within 0.02 eV.", "The transition across r²SCAN+rVV10's least direct gap, at a point near k = (0.33, −0.33, 0.5), is weak: its Kane energy 2|p|²/m is 0.30 eV, as a mean over polarisations. The first transition at that point whose mean Kane energy is 1 eV or more lies 2.06 eV higher. But absorption is strong just above that gap, so the transition across the least direct gap doesn't describe the edge.", "Some polarisation reaches 1 per μm at 3.30 eV, and at 4.27 eV all of them do, a spread of 0.97 eV. The first polarisation lies at 37° from c and the last at 16° from b, 78° apart.", "Up to 10 eV, the mean ε₂, smoothed by 0.1 eV, has 5 peaks, of which the lowest in energy and the most prominent are 4.2 at 3.6 eV, 5.1 at 5.4 eV, 3.7 at 6.1 eV and 1.6 at 8.3 eV.", "The remaining notes are on the crystal's structure and ground state.", "Its volume ends 7% smaller than in the measured structure from which it began. The calculation leaves out thermal and zero-point expansion."]}, "run_times": {"this_property": ["HSE06 single point with band energies (58 atoms, 18 k-points, bands at 9 k-points): 66 s on 32 vCPUs (Intel Xeon).", "r²SCAN+rVV10 single point with independent-particle optics (58 atoms, 32 k-points, 16-point k-mesh for the optics, 233 bands, k·p interpolation between the k-points): 57 s on 16 vCPUs (Intel Xeon).", "r²SCAN+rVV10 single point with independent-particle optics (58 atoms, 32 k-points, 1 k-point for the optics, 80 empty bands): 52 s on 16 vCPUs (Intel Xeon).", "Together these used 64 vCPU-minutes."]}}